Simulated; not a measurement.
{"formula": "K4NaCl5", "space_group": "R-3m", "property": "refractive index and optical absorption", "method": {"name": "r²SCAN+rVV10 by independent particles, moved to HSE06's gap, without excitons, local fields, phonons or spin–orbit coupling", "program": "dft", "known_error": "In our tests on 54 crystals with direct gaps over 1.2 eV, it missed the refractive index measured below the gap by 3% on average, while Abbe numbers were about a quarter too high, and absorption near the edge was often only half the measured."}, "notes": ["The onsets rest on HSE06's gap, which is too narrow in such halides, and leave out excitons, which lower a real edge and so take back part of that error. In our tests on five, that gap lay from 1.5 eV under the measured edge of absorption to 0.3 above it.", "The remaining notes are on the crystal's structure and ground state.", "The gap of a halide in r²SCAN+rVV10 is typically 25 to 35% too narrow, by our tests."], "caution": "The crystal's structure or ground state is in some doubt; see the notes after the results.", "values": {"refractive_index_at_long_wavelengths": 1.56, "electronic_permittivity": 2.42, "refractive_index_at_589_nm": 1.57, "birefringence_at_long_wavelengths": 0.001, "birefringence_at_589_nm": 0.002, "abbe_number": 51, "onset_of_direct_absorption_at_1_per_μm_eV": 6.55, "onset_above_band_gap_eV": 0.04, "onset_of_direct_absorption_at_10_per_μm_eV": 7.28, "direct_absorption_at_589_nm_per_μm": 0, "efficiency_of_an_ideal_solar_cell_0.5_μm_thick_by_direct_absorption_percent": 0.0}, "structure": {"cell": {"a": 4.301, "c": 53.249}, "sites": [["K", "6c", 0, 0, 0.2014], ["K", "6c", 0, 0, 0.3958], ["Na", "3a", 0, 0, 0], ["Cl", "3b", 0, 0, 0.5], ["Cl", "6c", 0, 0, 0.0972], ["Cl", "6c", 0, 0, 0.3056]], "relaxed_in": "r²SCAN+rVV10", "starting_structure": "a calculated one from the Materials Project"}, "ground_state": {"method": "r²SCAN+rVV10", "program": "dft", "energy_above_hull_meV_per_atom": 12, "magnetic_order": "none"}, "notes_on_the_results": {"notes": ["Every transition is moved up by 0.76 eV, which makes the least direct gap 6.51 eV, as in HSE06. That is also its band gap.", "The transition across r²SCAN+rVV10's least direct gap, at Γ, is allowed: its Kane energy 2|p|²/m is 2.26 eV, as a mean over polarisations (0.00 across c and 6.8 along c). Another strong transition lies only 0.05 eV higher, and isn't counted.", "The polarisations' onsets lie close together: their spread, from where one reaches 1 per μm to where all do, is 0.05 eV.", "Up to 14 eV, the mean ε₂, smoothed by 0.1 eV, has peaks of 4.0 at 9.2 eV and 4.2 at 12.0 eV.", "The remaining notes are on the crystal's structure and ground state.", "Learned potentials relaxed some other structures of this formula and put them higher, and DFT didn't calculate them, so one may still be lower."]}, "run_times": {"this_property": ["HSE06 single point with band energies (10 atoms, 25 k-points, bands at 3 k-points): 23 s on 16 vCPUs (Intel Xeon).", "r²SCAN+rVV10 single point with independent-particle optics (10 atoms, 100 k-points, 95 bands, k·p interpolation between the k-points): 67 s on 4 vCPUs (Intel Xeon).", "r²SCAN+rVV10 single point with independent-particle optics (10 atoms, 100 k-points, 1 k-point for the optics, 32 empty bands): 44 s on 4 vCPUs (Intel Xeon).", "Together these used 14 vCPU-minutes."]}}